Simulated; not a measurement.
{"formula": "ThCuIn", "space_group": "F-43m", "property": "Bader charges", "method": {"name": "r²SCAN, with Bader's analysis of the density", "program": "our DFT code", "known_error": "In our tests on over 100 crystals, our DFT code's and VASP's mean charges of an element differed by 0.01 e in the median, and by about 0.3 e at most, in perchlorates, where our DFT code's match a calculation with all the electrons."}, "notes": ["A Bader charge is not an oxidation state: in a salt it's usually smaller, and in an alloy it also counts how the atoms share the space.", "Our own script averages the atoms' charges, and gives any maximum of the density on a bond between two like atoms of a non-metal or metalloid to those atoms.", "Electrons between the atoms, as in an electride, count as an atom's unless the density has a maximum there.", "The values leave out spin–orbit coupling."], "values": {"mean_charges_e": {"Th": 1.6, "Cu": -1.03, "In": -0.57}, "mean_basin_volumes_Å3": {"Th": 25.5, "Cu": 19.9, "In": 28.3}}, "structure": {"cell": {"a": 6.655}, "sites": [["Th", "4a", 0, 0, 0], ["Cu", "4c", 0.25, 0.25, 0.25], ["In", "4b", 0.5, 0.5, 0.5]], "relaxed_in": "r²SCAN", "starting_structure": "a calculated one from the Open Quantum Materials Database"}, "ground_state": {"method": "r²SCAN", "program": "our DFT code", "energy_above_hull_meV_per_atom": 0, "magnetic_order": "none"}, "run_times": {"this_property": ["Our DFT code, r²SCAN single point with Bader charges (3 atoms, 14×14×14 k-mesh): 20 s on 4 vCPUs (Intel Xeon)."]}}